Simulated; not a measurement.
{"subject": "Segregation of Si in place of Al to the coincidence interface of RuAl(110) with Ti(0001)", "series": ["Guests in place of Al at the coincidence interface of RuAl(110) with Ti(0001), in which the guest changes", "Si in place of Al at the interfaces of RuAl (CsCl type), in which the other material or the faces that meet changes"], "method": "Plane-wave PAW r²SCAN, at a cutoff of 450 eV, with no spin–orbit coupling, zero-point energy or entropy. The periodic cell has 192 sites and one guest for every 1.26 nm² of the interface, 9.9 Å from its images. Its size is fixed, and its second interface, whose atoms are held, is 12.8 Å away across the RuAl. The learned potential PET-MAD proposed forms at the interface from 80 starts. r²SCAN relaxed 10 of those forms, mostly the likeliest to be lowest. The perfect crystal, in a cell of 128 sites, was searched likewise. Throughout, the perfect crystal included, the guest replaces one Al atom. It may prefer another sort of site, which isn't compared here. A guest beside a vacancy wasn't tried, and a large one may lie lower there. Nor was it tried on the sites of the Ti or inside that, where it may lie lower. Relaxations ran to 0.015 eV/Å, looser than the program's default, on 3 k-points with a Gaussian smearing of 0.25 eV. Each energy is a single point on 20 k-points, at a smearing of 0.15 eV, with a search for lower electronic states, extrapolated to no smearing. In those the program solves a few k-points and interpolates to the rest, which isn't its default, and the search's trials take a coarser mesh. The other cells' meshes are about as dense. The other methods are such single points on r²SCAN's lowest structures, scaled to their own volume of RuAl: PBEsol (360 eV, lengths × 0.9975) and RPBE (360 eV, lengths × 1.0131). Neighbours are an element's atoms up to 1.25 times as far as its nearest. A Bader charge is left out where the program warned that the basins are ill-defined. A segregation energy is a form's energy less that of the guest's lowest form in the perfect crystal, so a negative one means that the interface binds it. Whether the guest would dissolve or precipitate isn't tested.", "known_errors": "In our tests on 6 cases at interfaces, twice the area moved the lowest segregation energy by 0.04 eV on average (8% of the mean size, and at most 0.11 eV), and the change in the work of separation by 0.07 eV on average (8% of the mean size, and at most 0.18 eV). Harder searches on other potentials found a form over 0.05 eV lower, in the bulk or at the interface, in none of 20 random cases, and on the faces in 4 of 20. None of those tests had a compound wire or SiO2. ", "lab_check": "Too few measurements could be compared to pass or fail our segregation energies at interfaces. Against the only one, a loosely measured enthalpy at Al's interface with Al₂O₃, r²SCAN bound the guest too weakly, by 57% of the measured size.", "clean_interface": {"method": "r²SCAN", "surface_cells_of_wire_and_partner": [10, 18], "angle_between_their_shortest_lattice_vectors_deg": 5.3, "wire_strain_percent": 0, "partner_principal_strains_percent": [-2.2, -4.2], "wire_thickness_A": 12.8, "partner_thickness_A": 9.5, "wire_atoms_in_a_full_layer": 20, "wire_atoms_added_at_the_interface": 0, "wires_outer_layers": [{"atoms": 20, "spacing_from_the_partners_first_layer_A": 2.24}], "pairs_across_the_interface": {"Al-Ti": {"shortest_A": 2.73, "within_3.37_A": {"pairs_per_nm2": 25.4, "mean_A": 2.95}}, "Ru-Ti": {"shortest_A": 2.46, "within_3.67_A": {"pairs_per_nm2": 31.8, "mean_A": 2.91}}}, "work_of_separation_J_m2": 4.82, "work_of_parting_one_layer_within_the_wire_J_m2": 4.22, "found_by": "learned potentials' searches over translations and the number of the wire's formula units, with the lowest forms relaxed in r²SCAN. The orientation and termination were chosen, and the interface was kept sharp."}, "doubts": ["Some of these results are doubtful; see the notes after them."], "in_the_perfect_crystal": [{"form": "in place of Al", "r²SCAN": {"site_without_the_guest": {"neighbours": "8 Ru at a mean 2.58 Å and 6 Al at a mean 2.98 Å", "Voronoi_volume_A3": 13.3}, "guest_to_neighbours_A": {"Ru": [2.52, 2.52, 2.52, 2.53, 2.53, 2.53, 2.53, 2.53], "Al": [3.02, 3.02, 3.02, 3.02, 3.02, 3.02]}, "guest_Voronoi_volume_A3": 12.7, "largest_move_of_the_host_A": 0.06, "guest_Bader_charge_e": 0.58}}], "at_the_interface": [{"form": "in place of Al, 1.3 Å from the plane", "such_places_per_nm2": 0.79, "r²SCAN": {"site_without_the_guest": {"neighbours": "6 Ru at a mean 2.55 Å, 3 Ti at a mean 2.90 Å and 4 Al at a mean 2.93 Å", "Voronoi_volume_A3": 13.7}, "guest_to_neighbours_A": {"Ru": [2.39, 2.45, 2.49, 2.49, 2.51, 2.6], "Ti": [2.69, 2.96, 2.97], "Al": [2.87, 2.92, 3.02, 3.03]}, "guest_Voronoi_volume_A3": 13.0, "largest_move_of_the_host_A": 0.11, "segregation_energy_eV": -0.04}}, {"form": "in place of Al, 1.3 Å from the plane", "such_places_per_nm2": 0.79, "r²SCAN": {"site_without_the_guest": {"neighbours": "6 Ru at a mean 2.56 Å, 3 Ti at a mean 2.88 Å and 4 Al at a mean 2.93 Å", "Voronoi_volume_A3": 13.7}, "guest_to_neighbours_A": {"Ru": [2.39, 2.45, 2.5, 2.51, 2.53, 2.62], "Ti": [2.68, 2.91, 2.95], "Al": [2.88, 2.92, 3.01, 3.03]}, "guest_Voronoi_volume_A3": 13.1, "largest_move_of_the_host_A": 0.1, "segregation_energy_eV": -0.04}}, {"form": "in place of Al, 1.3 Å from the plane", "such_places_per_nm2": 0.79, "r²SCAN": {"site_without_the_guest": {"neighbours": "6 Ru at a mean 2.55 Å, 3 Ti at a mean 2.91 Å and 4 Al at a mean 2.94 Å", "Voronoi_volume_A3": 13.8}, "guest_to_neighbours_A": {"Ru": [2.38, 2.44, 2.49, 2.49, 2.5, 2.62], "Ti": [2.69, 2.93, 3.06], "Al": [2.85, 2.89, 3.02, 3.07]}, "guest_Voronoi_volume_A3": 13.1, "largest_move_of_the_host_A": 0.1, "segregation_energy_eV": -0.03}}, {"form": "in place of Al, 1.3 Å from the plane", "such_places_per_nm2": 0.79, "r²SCAN": {"site_without_the_guest": {"neighbours": "6 Ru at a mean 2.56 Å, 3 Ti at a mean 2.90 Å and 4 Al at a mean 2.94 Å", "Voronoi_volume_A3": 13.8}, "guest_to_neighbours_A": {"Ru": [2.39, 2.45, 2.51, 2.51, 2.51, 2.63], "Ti": [2.68, 2.89, 3.0], "Al": [2.88, 2.9, 3.0, 3.08]}, "guest_Voronoi_volume_A3": 13.1, "largest_move_of_the_host_A": 0.11, "segregation_energy_eV": -0.03}}, {"form": "in place of Al, 1.2 Å from the plane", "such_places_per_nm2": 0.79, "r²SCAN": {"site_without_the_guest": {"neighbours": "6 Ru at a mean 2.57 Å, 3 Ti at a mean 2.91 Å and 4 Al at a mean 2.94 Å", "Voronoi_volume_A3": 14.0}, "guest_to_neighbours_A": {"Ru": [2.4, 2.46, 2.5, 2.53, 2.57, 2.59], "Ti": [2.71, 2.86, 3.02], "Al": [2.9, 2.93, 3.0, 3.01]}, "guest_Voronoi_volume_A3": 13.2, "largest_move_of_the_host_A": 0.13, "segregation_energy_eV": 0.03}}, {"form": "in place of Al, 1.2 Å from the plane", "such_places_per_nm2": 0.79, "r²SCAN": {"site_without_the_guest": {"neighbours": "6 Ru at a mean 2.57 Å, 3 Ti at a mean 2.92 Å and 4 Al at a mean 2.94 Å", "Voronoi_volume_A3": 14.0}, "guest_to_neighbours_A": {"Ru": [2.4, 2.45, 2.48, 2.52, 2.56, 2.58], "Ti": [2.72, 2.91, 3.02], "Al": [2.89, 2.93, 3.0, 3.02]}, "guest_Voronoi_volume_A3": 13.2, "largest_move_of_the_host_A": 0.15, "segregation_energy_eV": 0.03}}, {"form": "in place of Al, 1.2 Å from the plane (the roomiest site)", "such_places_per_nm2": 0.79, "r²SCAN": {"site_without_the_guest": {"neighbours": "6 Ru at a mean 2.57 Å, 3 Ti at a mean 3.00 Å and 4 Al at a mean 2.95 Å", "Voronoi_volume_A3": 14.3}, "guest_to_neighbours_A": {"Ru": [2.39, 2.43, 2.5, 2.5, 2.51, 2.61], "Ti": [2.73, 2.9, 3.22], "Al": [2.86, 2.87, 3.03, 3.08]}, "guest_Voronoi_volume_A3": 13.3, "largest_move_of_the_host_A": 0.21, "segregation_energy_eV": 0.06}}, {"form": "in place of Al, 3.3 Å from the plane (the tightest site)", "such_places_per_nm2": 0.79, "r²SCAN": {"site_without_the_guest": {"neighbours": "8 Ru at a mean 2.60 Å and 6 Al at a mean 2.96 Å", "Voronoi_volume_A3": 13.4}, "guest_to_neighbours_A": {"Ru": [2.49, 2.5, 2.51, 2.52, 2.53, 2.54, 2.64, 2.64], "Al": [2.94, 2.99, 3.0, 3.01, 3.01, 3.02]}, "guest_Voronoi_volume_A3": 12.9, "largest_move_of_the_host_A": 0.06, "guest_Bader_charge_e": 0.53, "segregation_energy_eV": 0.21}}], "lowest_form": {"segregation_energy_eV": {"r²SCAN": -0.04, "PBEsol": -0.01, "RPBE": -0.04}, "agreement": "In r²SCAN, PBEsol and RPBE the value is within 0.05 eV of zero."}, "cohesion": {"method": "The cell is parted between its two materials by 13 Å of vacuum, with a dipole correction, and relaxed. The change in the work of separation is the guest's energy on the faces less that in its lowest form at the interface (Rice and Wang's measure), so a positive one strengthens it and a negative one embrittles it. This is ideal brittle parting, with no plasticity, and it matters only as far as the guest gathers there. r²SCAN relaxed 3 of the potential's forms on the faces. The two materials stay joined at the cell's second interface.", "lab_check": "This sort missed its lab check, of the sign of a guest's effect on adhesion. With the guest in the lowest form that counted on either face, r²SCAN (in some cases r²SCAN+rVV10) had the right sign in 12 of 13 cases where it lowers a measured adhesion, and in 6 of 11 where it raises one (3 of 11 before we found values on oxides' faces unsound, and stopped counting them). With the guest kept on the wire's face those were 9 of 13 and 9 of 11. Most of the measurements are loose, and a bare face can be far more reactive than a real one.", "doubts": ["Some of these results are doubtful; see the notes after them."], "with_the_guest_on_the_face_of_the_wire": {"form": "in place of Al, 0.2 Å beneath the outermost plane of the face of RuAl", "r²SCAN": {"site_without_the_guest": {"neighbours": "6 Ru at a mean 2.58 Å and 4 Al at a mean 2.97 Å"}, "guest_to_neighbours_A": {"Ru": [2.45, 2.45, 2.49, 2.49, 2.49, 2.49], "Al": [2.88, 2.88, 3.04, 3.04]}, "largest_move_of_the_host_A": 0.1, "guest_Bader_charge_e": 0.44, "change_in_work_function_eV": -0.01, "segregation_energy_eV": -0.12}, "change_in_work_of_separation_eV_per_guest": {"r²SCAN": -0.08, "PBEsol": -0.04, "RPBE": -0.09}, "at_this_coverage": {"r²SCAN": {"J_m2": -0.01, "percent_of_the_clean_work": -0.2}}, "agreement": "In r²SCAN and RPBE it lowers the work of separation of the interface. In PBEsol the value is within 0.05 eV of zero. They span 0.05 eV, or 56% of the largest."}, "with_the_guest_on_the_face_of_the_other_material": {"form": "1.7 Å beyond the outermost plane of the face of Ti, with one Al site left empty on the other face", "r²SCAN": {"site_without_the_guest": {"neighbours": "6 Ru at a mean 2.58 Å and 4 Al at a mean 2.97 Å"}, "guest_to_neighbours_A": {"Ti": [2.37, 2.62, 2.78, 2.82]}, "largest_move_of_the_host_A": 0.5, "change_in_work_function_eV": 0.23, "segregation_energy_eV": 3.05}, "change_in_work_of_separation_eV_per_guest": {"r²SCAN": 3.09, "PBEsol": 3.45, "RPBE": 3.03}, "at_this_coverage": {"r²SCAN": {"J_m2": 0.39, "percent_of_the_clean_work": 8.2}}, "agreement": "The methods agree on the sign. In r²SCAN, PBEsol and RPBE it raises the work of this parting, which isn't the easiest. They span 0.42 eV, or 12% of the largest."}, "notes_on_the_results": {"doubts": ["In r²SCAN, PBEsol and RPBE, on the faces, the cell without the guest is magnetic, and the guest can change its moments.", "The clean RuAl parts more easily within itself, so this isn't where the joint would break, and its own atoms may also gain by staying on the other face."]}}, "structure": {"about": "The lowest form at the interface, relaxed in r²SCAN, in Å, from the guest outwards. The interface is normal to z.", "cell": [[8.948, 4.218, 0.0], [-2.983, 12.655, 0.0], [-0.149, -0.954, 22.234]], "atoms": "Si 0.00 0.00 0.00; Ru 1.44 0.06 -1.91; Ru -1.51 0.05 -1.93; Ru 1.44 -2.01 0.25; Ru -1.49 -1.98 0.27; Ru 1.40 2.06 0.37; Ru -1.52 2.09 0.33; Ti -1.13 0.70 2.34; Al -0.05 -2.08 -1.97; Al -0.05 2.17 -1.95; Ti 0.05 -1.86 2.30; Ti 1.63 0.49 2.43; Al 3.02 0.04 0.08; Al -3.03 0.05 0.02; Ti 0.64 3.10 2.51; Ti -2.82 -1.70 2.36; Al -0.04 0.06 -4.07; Al 2.93 -2.06 -1.96; Al 2.93 2.16 -1.91; Al -3.03 -2.05 -1.93; Al -0.07 -4.16 0.13; Al -3.04 2.15 -1.92; Ti 2.93 -2.04 2.27; Al -0.09 4.24 0.06; Ti -3.88 0.96 2.44; Ti -2.11 3.42 2.41; Ru 1.44 -2.05 -4.05; Ti 0.29 -0.19 4.77; Ru -1.55 -2.05 -4.04; Ru 1.44 2.16 -4.03; Ru 1.42 -4.18 -1.93; Ru -1.55 2.16 -4.03; Ru -1.55 -4.16 -1.91; Ru 4.44 0.06 -1.94; Ru 4.40 -2.07 0.25; Ru 1.43 4.27 -1.94; Ru -4.50 -2.02 0.35; Ru -4.54 0.05 -1.96; Ru -1.56 4.27 -1.96; Al 2.93 0.05 -4.07; Ti 3.35 2.78 2.53; Ru -4.55 2.15 0.38; Al 2.88 -4.17 0.08; Al -3.03 0.05 -4.08; Ti -1.52 -4.16 2.58; Al -3.02 -4.15 0.13; Al 2.91 4.24 0.08; Ti 4.52 0.27 2.57; Ti 1.38 -4.34 2.55; Al -3.10 4.25 0.02; Ti -2.50 0.02 4.76; Ti -0.85 2.37 4.76; Ti -1.34 -2.50 4.76; Ti 1.98 2.12 4.83; Ti 1.47 -2.71 4.72; Ti 3.10 -0.42 4.81; Al -0.06 -4.16 -4.06; Al -0.06 4.27 -4.08; Ti -0.40 5.79 2.46; Ru 4.42 -2.05 -4.05; Ru 1.44 0.05 -6.18; Ru 4.42 2.16 -4.03; Ru 4.39 -4.18 -1.95; Ru -1.54 0.06 -6.19; Ru -4.54 2.16 -4.03; Al -0.04 -2.05 -6.14; Ru 1.40 -6.33 0.34; Ru -1.59 -6.30 0.27; Al -0.05 2.16 -6.14; Al 2.91 -4.17 -4.07; Ru 1.41 6.36 0.41; Ti -3.64 2.64 4.75; Ti 2.37 5.55 2.52; Ru -4.55 4.26 -1.97; Al -3.03 -4.16 -4.06; Ti -4.87 3.69 2.41; Al -0.07 -6.28 -1.93; Al 2.92 4.27 -4.09; Al -3.05 4.27 -4.09; Al -0.07 6.37 -1.91; Ti 4.26 -4.53 2.46; Ti -4.15 -2.30 4.82; Ti 0.84 4.74 4.79; Ti -0.13 -5.08 4.84; Ti -0.24 -6.62 2.32; Ti 4.31 -2.93 4.70; Al 2.93 -2.06 -6.16; Al 2.93 2.16 -6.13; Al -3.03 -2.05 -6.13; Ti -1.97 5.01 4.72; Al -3.04 2.16 -6.14; Al 5.85 -4.17 0.03; Al -3.05 -6.28 -1.95; Al 2.91 6.37 -1.90; Ti -1.05 0.80 7.20; Ti 0.06 -1.83 7.18; Ti -3.00 -4.85 4.85; Ti -3.12 -6.42 2.28; Ti 1.76 0.53 7.27; Ti 3.64 4.47 4.82; Ru 1.43 -4.17 -6.17; Ru 4.42 0.05 -6.17; Ru -1.55 -4.17 -6.17; Ru -1.55 -6.27 -4.04; Ru 1.43 4.27 -6.19; Ti 2.71 -5.29 4.82; Ru -4.53 0.05 -6.19; Ru 1.43 6.37 -4.02; Ru -1.56 4.26 -6.19; Ru -1.56 6.38 -4.03; Ti -2.73 -1.59 7.22; Ti 0.63 3.15 7.21; Ti 2.89 -2.05 7.18; Ti -3.85 1.05 7.19; Ti -2.19 3.40 7.17; Al -0.04 0.06 -8.31; Ti 3.43 2.90 7.27; Ti -1.55 -4.19 7.31; Ti 1.29 -4.42 7.29; Ti 4.57 0.26 7.32; Ru -1.52 -2.05 -8.25; Ru 1.45 -2.04 -8.28; Ru 4.41 -4.17 -6.18; Ru 1.44 2.16 -8.26; Ru -1.54 2.16 -8.27; Ru -4.54 4.27 -6.18; Al -0.07 -6.28 -6.14; Al 2.94 0.06 -8.29; Al -3.03 0.06 -8.31; Al -0.07 6.37 -6.13; Ti -1.80 -7.38 4.70; Ti 2.52 7.13 4.81; Ti -0.50 5.72 7.23; Al -0.05 -4.16 -8.26; Al -3.04 -6.28 -6.16; Al 2.92 6.37 -6.13; Al -0.07 4.27 -8.31; Ti 2.31 5.51 7.24; Ti -5.01 3.60 7.21; Ti 0.20 -0.27 9.52; Ti 4.11 -4.63 7.26; Ru 4.44 2.17 -8.24; Ru 4.42 -2.05 -8.30; Ru -4.53 2.16 -8.25; Al 2.92 -4.16 -8.26; Al -3.03 -4.17 -8.27; Al 2.93 4.27 -8.30; Al -3.05 4.27 -8.31; Ti -0.81 2.47 9.48; Ti -0.34 -6.71 7.19; Ti -2.56 0.02 9.52; Al 2.91 8.49 -4.08; Ti 1.37 -2.80 9.48; Ti 1.91 2.12 9.57; Ti -1.49 -2.60 9.56; Ti 3.01 -0.51 9.66; Ti -3.19 -6.49 7.17; Al 0.00 -2.05 -10.29; Ru 1.41 6.38 -8.24; Ru -1.56 -6.28 -8.29; Al -0.04 2.18 -10.29; Ti -3.56 2.75 9.52; Ru -1.57 6.37 -8.26; Ru 1.47 0.10 -10.58; Ru -1.53 0.05 -10.62; Ti -4.27 -2.37 9.60; Ti 0.94 4.81 9.60; Ti 4.27 -2.98 9.44; Al -2.98 -2.06 -10.25; Al 2.99 2.17 -10.25; Ti -1.87 5.02 9.53; Al 2.95 -2.04 -10.33; Al -3.06 2.17 -10.28; Ti -0.18 -5.11 9.74; Ti 3.69 4.57 9.60; Ti -3.07 -4.94 9.73; Ru 1.43 -4.17 -10.47; Ru -1.52 -4.16 -10.47; Ti 2.70 -5.27 9.73; Ru 4.46 0.09 -10.50; Ru -4.52 0.06 -10.58; Ru 1.43 4.30 -10.58; Ru -1.57 4.28 -10.61; Al -0.10 -6.28 -10.30; Al -0.11 6.40 -10.25; Ru 4.38 -4.19 -10.49; Ti -1.77 -7.41 9.45; Al 2.92 8.49 -8.29; Ru -4.57 4.23 -10.56; Ti 2.59 7.21 9.67; Al 2.87 6.39 -10.23; Al -3.05 -6.28 -10.34"}, "notes_on_the_results": {"doubts": ["Some forms at the interface were set aside, since their host stayed below the clean cell's energy without the guest. So that cell isn't its own lowest form.", "A form at the interface that relaxed about 0.1 eV lower isn't counted, since in it the host took a lower form of its own, whose gain isn't in that figure."]}, "run_times": ["relaxations with the learned potential PET-MAD, which propose the guest's sites, 3 runs (128 to 192 atoms): 74 to 437 s each on 16 vCPUs (AMD EPYC, Intel Xeon).", "r²SCAN relaxation, 15 runs (128 to 192 atoms): 93 to 2,965 s each on 8 vCPUs (AMD EPYC, AMD EPYC 9755, Intel Xeon).", "r²SCAN single point, with a search for lower electronic states, in the DFT code, 2 runs (128 to 192 atoms): 162 to 1,565 s each on 16 vCPUs (AMD EPYC).", "r²SCAN single point, with a search for lower electronic states, in the DFT code, 2 runs (128 to 192 atoms): 28 to 59 s each on one H200.", "PBEsol stresses of the perfect crystal, for its lattice, in the DFT code (2 atoms): 5 s on 16 vCPUs (AMD EPYC).", "PBEsol single point, with a search for lower electronic states, in the DFT code, 2 runs (128 to 192 atoms): 84 to 562 s each on 16 vCPUs (AMD EPYC, Intel Xeon).", "PBEsol single point, with a search for lower electronic states, in the DFT code, 3 runs (128 to 192 atoms): 17 to 47 s each on one H200.", "RPBE stresses of the perfect crystal, for its lattice, in the DFT code (2 atoms): 5 s on 16 vCPUs (AMD EPYC).", "RPBE single point, with a search for lower electronic states, in the DFT code, 2 runs (128 to 192 atoms): 141 to 634 s each on 16 vCPUs (AMD EPYC, Intel Xeon).", "RPBE single point, with a search for lower electronic states, in the DFT code, 3 runs (128 to 192 atoms): 21 to 38 s each on one H100.", "r²SCAN single point, with a search for lower electronic states, in the DFT code, 11 runs (192 atoms): 56 to 94 s each on one H100.", "RPBE single point, with a search for lower electronic states, in the DFT code, 2 runs (192 atoms): 24 to 33 s each on one H200.", "r²SCAN relaxation (192 atoms): 27 s on one H200.", "r²SCAN relaxation, 4 runs (192 atoms): 31 to 58 s each on one H100.", "r²SCAN relaxation (192 atoms): 2,107 s on 16 vCPUs (Intel Xeon).", "PBEsol single point, with a search for lower electronic states, in the DFT code, 2 runs (192 atoms): 64 to 66 s each on one H100."]}